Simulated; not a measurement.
{"formula": "UPt3", "space_group": "P6_3/mmc", "property": "vacancy", "of": {"defect": "Pt vacancy", "charge": 0}, "method": {"name": "r²SCAN supercell, relaxed in a fixed cell", "program": "dft", "known_error": "In 25 pure metals the vacancy's energy was 0.3 eV from the measured one on average and up to 1.1 eV off; no alloy or metallic compound was checked, and of magnetic compounds only two oxides, whose O vacancies were 0.3 and 0.9 eV too high."}, "notes": ["It is in a ferromagnetic supercell of 48 atoms that repeats every 9.9 Å.", "In the compound the chemical potential of Pt is at most its element's, and wherever it is lower, the vacancy costs less by as much.", "The values leave out spin–orbit coupling.", "The remaining notes are on the crystal's structure and ground state.", "A partly filled 5f shell has several states in r²SCAN, and a calculation can end in one that is up to 0.1 eV per atom above the lowest, with another gap and another ranking of the magnetic orders. In our tests, r²SCAN's volumes for metals with moments on uranium ran from 4% too small to 7% too large.", "DFT can miss strong correlation in the 5f bands of uranium, so the real states at the Fermi level may be quite different.", "r²SCAN can give a metal moments that are too large, or that the real one lacks, and can choose the wrong order."], "caution": "Some of these results are doubtful; see the notes after them.", "values": {"formation_energy_with_its_atom_put_in_its_element_eV": 1.4, "the_same_with_no_atom_moved_eV": 1.6, "element_as": "fcc Pt (space group Fm-3m)", "change_of_net_moment_muB": -0.1}, "structure": {"cell": {"a": 5.773, "c": 4.941}, "sites": [["U", "2c", "1/3", "2/3", 0.25], ["Pt", "6h", 0.8369, 0.6738, 0.25]], "relaxed_in": "r²SCAN", "starting_structure": "a measured one from the Crystallography Open Database"}, "ground_state": {"method": "r²SCAN", "program": "dft", "energy_above_hull_meV_per_atom": 0, "magnetic_order": "ferromagnetic"}, "notes_on_the_results": {"notes": ["Relaxing moves the nearest atoms: 8 Pt by 0.03 Å inwards on average; 4 U by 0.07 Å inwards on average.", "A learned potential (PET-OMat) gave DFT its first guess, and found no other low minimum by pushing the atoms around this vacancy.", "The supercell may have ended in another state of the 5f electrons than the perfect crystal, which would shift this energy.", "The remaining notes are on the crystal's structure and ground state.", "The ground state's moments on uranium are the spins alone, without the orbital moments that spin–orbit coupling brings. The real moments on uranium, and their order, may be quite different, and in many such metals they vanish.", "Spin–orbit coupling takes the ground state's density of states at the Fermi level from 1.11 to 0.88 per eV per atom. So large a change may come from a sharp peak, and is then unreliable."]}, "run_times": {"this_property": ["The learned potential PET-OMat, relaxations of a supercell with a vacancy (47 atoms, 1 defect position): 18 s on 16 vCPUs (AMD EPYC).", "r²SCAN relaxation in a fixed cell, 2 runs (3×3×3 k-mesh, spin-polarised): 2.4 min (48 atoms, 4 steps) and 4.1 min (47 atoms, 5 steps) on 16 vCPUs (AMD EPYC).", "r²SCAN single point, 3 runs (spin-polarised): from 14 s (8 atoms, 1,296 k-points) to 11 min (47 atoms, 6×6×6 k-mesh) on 16 vCPUs (AMD EPYC), summing to 14 min.", "r²SCAN single point (8 atoms, 162 k-points, spin-polarised): 16 s on 4 vCPUs (Intel Xeon).", "Together these used 5.5 vCPU-hours.", "Its runs, timed or not, include those on the perfect crystal, but not any shared ones behind its element's energy."]}}